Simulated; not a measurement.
{"formula": "CdInPuCl6", "space_group": "P-31c", "property": "refractive index and optical absorption", "method": {"name": "r²SCAN+rVV10 by independent particles, moved to HSE06's gap, without excitons, local fields, phonons or spin–orbit coupling", "program": "dft", "known_error": "We have no test on magnets, and in our tests on 54 other crystals with direct gaps over 1.2 eV, it missed the refractive index measured below the gap by 3% on average."}, "notes": ["Spin–orbit coupling, which is left out, splits a partly filled f shell, and may change the gap and this spectrum markedly.", "The onsets share the error of HSE06's gap. We have no test on such magnets, and in our tests on four magnetic dioxides of actinides HSE06 missed the measured gap by 0.3 eV on average.", "The remaining notes are on the crystal's structure and ground state.", "A partly filled 5f shell has several states in r²SCAN, and a calculation can end in one that is up to 0.1 eV per atom above the lowest, with another gap and another ranking of the magnetic orders.", "r²SCAN puts the filled 5f levels of plutonium too high and the empty ones too low, so the real gap may be much wider than r²SCAN's, as it was by 1.5 to 2 eV in our tests of three dioxides.", "With spin–orbit coupling a gap in r²SCAN+rVV10 is usually too narrow, so it needn't be nearer the real one than the gap without.", "r²SCAN+rVV10 can choose the wrong magnetic order, or give one to a crystal that really has none."], "caution": "Some of these results are doubtful; see the notes after them.", "structure": {"cell": {"a": 6.992, "c": 13.058}, "sites": [["Cd", "2c", "1/3", "2/3", 0.25], ["In", "2b", 0, 0, 0], ["Pu", "2d", "2/3", "1/3", 0.25], ["Cl", "12i", 0.0104, 0.3756, 0.1338]], "relaxed_in": "r²SCAN+rVV10", "starting_structure": "a calculated one from the Alexandria database"}, "values": {"refractive_index_at_long_wavelengths": 1.79, "electronic_permittivity": 3.21, "refractive_index_at_589_nm": 1.83, "refractive_index_at_589_nm_by_polarisation": {"across c": 1.84, "along c": 1.81}, "birefringence_at_long_wavelengths": 0.023, "birefringence_at_589_nm": 0.024, "abbe_number": 30, "onset_of_direct_absorption_at_1_per_μm_eV": 3.28, "onset_above_band_gap_eV": 0.2, "onset_of_direct_absorption_at_10_per_μm_eV": 5.48, "direct_absorption_at_589_nm_per_μm": 0, "efficiency_of_an_ideal_solar_cell_0.5_μm_thick_by_direct_absorption_percent": 1.2}, "ground_state": {"method": "r²SCAN+rVV10", "program": "dft", "energy_above_hull_meV_per_atom": 67, "magnetic_order": "ferromagnetic", "kind_of_order_is_decided_in_this_method": false}, "notes_on_the_results": {"notes": ["Every transition is moved up by 1.99 eV, which makes the least direct gap 3.10 eV, as in HSE06. That is also its band gap, to within 0.02 eV.", "The transition across r²SCAN+rVV10's least direct gap, at M, is forbidden or nearly so: its Kane energy 2|p|²/m is under 0.01 eV. The first transition at that point whose mean Kane energy is 1 eV or more lies 2.59 eV higher.", "The polarisations' onsets lie close together: their spread, from where one reaches 1 per μm to where all do, is 0.07 eV.", "Up to 10 eV, the mean ε₂, smoothed by 0.1 eV, has peaks of 0.28 at 4.2 eV, 2.4 at 5.8 eV, 2.9 at 6.5 eV and 4.7 at 9.1 eV.", "Sunlight (AM1.5G) offers 1.4 mA/cm² above the band gap of 3.08 eV, of which a film 500 nm thick on a mirror, with no reflection at its front, absorbs 0.5. With only the radiative loss of a perfect absorber with that gap, a film's efficiency would be 1.2%. That is as uncertain as the absorption near the edge.", "The shift exceeds the gap that it corrects, so the strength of the absorption near the edge is uncertain. Where that absorption is strong, the index is uncertain too, even at long wavelengths. In a magnet one shift for all transitions is crude, and those within an ion's own shell, which colour many such crystals, are missing. Its magnetic order, with its orbitals, has less symmetry than the given structure, and so adds to any difference between polarisations. Domains, or warmth, would average that part out. With Pu, spin–orbit coupling could lower the edge by anything from almost nothing to about 1.2 eV, and no value from this spectrum is corrected for that. If p, d or f levels of Pu form a band edge, spin–orbit coupling mixes them, which can brighten a weak or forbidden transition, though not one that parity forbids. r²SCAN+rVV10 misplaces the f levels of Pu, so the transitions from or to them are unreliable.", "The order of its spins splits polarisations that the given structure makes alike, so the spread of the onsets is unsure, and the birefringence may owe something to that order.", "The remaining notes are on the crystal's structure and ground state.", "The ground state's moments on plutonium are the spins alone, without the orbital moments that spin–orbit coupling brings. The real moments on plutonium, and their order, may be quite different, or they may vanish.", "The magnetic order is undecided, since the lowest states are too close to rank with confidence.", "A distortion to a lower symmetry strains the crystal by up to 0.4% and shifts atoms by up to 0.03 Å, which is averaged out in the structure that is given."]}, "run_times": {"this_property": ["HSE06 single point with band energies (18 atoms, 18 k-points, bands at 6 k-points, spin-polarised): 12 min on 16 vCPUs (Intel Xeon).", "HSE06 single point with band energies (18 atoms, 18 k-points, bands at 6 k-points, spin-polarised): 36 min on 32 vCPUs (Intel Xeon).", "PBEsol+U single point, 2 runs (18 atoms, 9 k-points, spin-polarised): 51 to 52 s each on 4 vCPUs (Intel Xeon).", "PBEsol+U search for the lowest filling of the orbitals (18 atoms, 9 k-points, spin-polarised, light settings): 3.8 min on 4 vCPUs (Intel Xeon).", "r²SCAN+rVV10 single point with independent-particle optics, 2 runs (18 atoms, 75 k-points, spin-polarised): 4.1 min (1 k-point for the optics, 53 empty bands) and 19 min (121 empty bands, k·p interpolation between the k-points) on 16 vCPUs (Intel Xeon).", "Together these used 29 vCPU-hours."]}}